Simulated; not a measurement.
{"conductor": "Mo (bcc)", "grain_boundary": "asymmetric 52.2° boundary (3 -4 0)/(2 -11 10) (Σ75)", "guest": "O", "series": ["O at the asymmetric 52.2° boundary (3 -4 0)/(2 -11 10) (Σ75) of Mo (bcc)", "2.69 guests per nm² at the asymmetric 52.2° boundary (3 -4 0)/(2 -11 10) (Σ75) of Mo (bcc)"], "method_of_the_energies": "Plane-wave PAW DFT in our DFT code, at 0 K, without vibrations or spin–orbit coupling. The periodic cell has 306 atoms, and two boundaries about 16 Å apart, which an inversion makes alike. r²SCAN relaxed its atoms (to 0.015 eV/Å, on a coarser mesh, and without the program's test for saddles) and its third vector. The energies are single points on a mesh of 14 k-points in the whole zone, in a single layer along the normal, with a Gaussian smearing of 0.15 eV extrapolated to none, and with the search for lower electronic states on. Those in PBEsol and RPBE are on r²SCAN's structures, scaled evenly to each method's own bulk volume. The plane waves fade out smoothly around 540 eV in r²SCAN, 510 eV in PBEsol and 510 eV in RPBE. The segregation energy is the mean cost of moving a guest to the boundary from the perfect crystal, so a negative one favours the boundary. In the perfect crystal the guest has the lowest of 3 forms that r²SCAN relaxed, in holes that a learned potential proposed or in an atom's place. That cell is fixed, and has 144 sites and 64 k-points. Any of the host's atoms that are gained or lost count at the bulk's energy. The clean boundary has the same cutoffs and k-points.", "method_of_the_resistance": "Landauer transmission at zero bias between two semi-infinite perfect crystals, from plane-wave PAW DFT in our DFT code, in r²SCAN, PBEsol and LAK (the meta-GGA of Lebeda, Aschebrock and Kümmel), all on one structure. The junction's potential comes from a slab of 442 atoms, with about 15 Å or more of each crystal, k-points that span 38 Å or more, a Gaussian smearing of 0.1 eV and no search for lower electronic states. Each crystal's potential comes from a bulk run of its own. The plane waves fade out smoothly around 540 eV in r²SCAN, 510 eV in PBEsol and 570 eV in LAK. The conductance per area, G, is averaged over the electrons' energies at 300 K, with the atoms at rest, and is summed over 32 inequivalent k-points in r²SCAN, on a fixed mesh of 10×6. With G₁ and G₂ the perfect crystals' ballistic conductances, the specific resistance is 1/G − (1/G₁ + 1/G₂)/2, a formula that takes the arriving electrons' directions to be randomised. 1 fΩ m² is 10⁻¹⁵ Ω m². The junction is one boundary of the periodic cell, cut midway to the next on each side, and not relaxed again. The program's second, refined self-consistent run was left out.", "structure_found_by": "The clean boundary is the lowest that r²SCAN relaxed after a search on learned potentials. Each of its repeats was given 4 guests. 2 independent searches, and one more from their best, made 2,191 trials on the learned PET-MAD-XS, many with annealing, that varied the guests' places and the host's atoms. The learned PET-MAD ranked the best, and another learned potential annealed the lowest again. r²SCAN relaxed 11 candidates, and this is the lowest that ended soundly, as the relaxation's mesh ranked them. No larger repeat was tried, and the search kept the boundary to a layer about 10 Å thick. The host could rebuild, so the added resistance includes any change of the host's own form, and the segregation energy any gain that the clean boundary's search had missed.", "tests": "For three lone O and C atoms at such boundaries in Ru and Cu, finer meshes at the boundary changed the segregation energy by at most 0.025 eV (2.5%). A finer sum over k-points, with 15 Å of each crystal in place of 11, changed the added resistance by at most 3% of itself. Thicker grains weren't tested with a guest. Without one, grains about 1.7 times as thick changed the resistance by 7% in MoSi2, by 4% in Cu and by under 2% in seven other conductors. On 15 ordered grain boundaries in 11 conductors, 25 Å of each crystal in the slab changed the resistance by at most 0.5%. As a second code, SIESTA with TBtrans repeated 21 of our smaller general boundaries and faults in PBEsol, on the same structures and by the same formula. Of those, 9 had guests, and all were drawn at random. Our DFT code's whole resistance differed from SIESTA's by a median 0.9%, and by at most 19%.", "lab_check": "We found no usable measurement of what a known amount of an impurity adds to a boundary's resistance. On elemental metals' clean boundaries this method missed its lab check, as in earlier studies, since real polycrystals resisted up to several times as much. These energies haven't been compared with measurements.", "geometry": {"chosen": "At random, from the boundaries with unlike planes on the two sides that fit a small periodic cell, are turned by over 15° and lie over 10° from a symmetric one, leaving out those near Σ3 to Σ11. It stands for a general boundary, but isn't a draw from a real film's.", "lower grain": {"plane": "(3 -4 0)", "along_x": "[0 0 -1]"}, "upper grain": {"plane": "(2 -11 10)", "along_x": "[-1 -2 -2]"}, "disorientation_deg": 52.2, "that_smallest_equivalent_rotation's_axis_from_the_boundary's_normal_deg": 90, "sigma": 75, "largest_strain_of_either_grain_in_the_plane_percent": 0.0, "r²SCAN_lattice_constants_A": [3.151, 3.151, 3.151]}, "doubts": ["Some of these results are doubtful; see the notes after them."], "guests_per_nm2": 2.69, "segregation_energy_eV": {"r²SCAN": -2.73, "PBEsol": -2.68, "RPBE": -2.58}, "resistance": {"r²SCAN": {"specific_resistance_fOhm_m2": 1.05, "conductance_per_fOhm_m2": 0.5263, "perfect_crystal's_ballistic_conductance_per_fOhm_m2": {"lower grain": 1.19, "upper grain": 1.17}, "percent_of_channels_reflected": {"lower grain": 55.7, "upper grain": 55.0}, "percent_that_must_reflect_for_want_of_a_channel_at_the_same_wavevector_of_this_cell": {"lower grain": 6.0, "upper grain": 4.0}, "change_in_the_resistance_on_every_other_k_point_percent": 0.0}, "PBEsol": {"specific_resistance_fOhm_m2": 0.996, "conductance_per_fOhm_m2": 0.5498, "perfect_crystal's_ballistic_conductance_per_fOhm_m2": {"lower grain": 1.22, "upper grain": 1.21}, "percent_of_channels_reflected": {"lower grain": 55.1, "upper grain": 54.4}, "percent_that_must_reflect_for_want_of_a_channel_at_the_same_wavevector_of_this_cell": {"lower grain": 5.0, "upper grain": 4.0}, "change_in_the_resistance_on_every_other_k_point_percent": 0.5}, "LAK": {"specific_resistance_fOhm_m2": 1.12, "conductance_per_fOhm_m2": 0.4994, "perfect_crystal's_ballistic_conductance_per_fOhm_m2": {"lower grain": 1.15, "upper grain": 1.13}, "percent_of_channels_reflected": {"lower grain": 56.4, "upper grain": 55.7}, "percent_that_must_reflect_for_want_of_a_channel_at_the_same_wavevector_of_this_cell": {"lower grain": 6.0, "upper grain": 4.0}, "change_in_the_resistance_on_every_other_k_point_percent": -0.4}}, "its_range_across_methods_as_percent_of_their_mean": 11.9, "resistivity_that_one_such_boundary_across_a_line_every_10_nm_would_add_uOhm_cm": {"r²SCAN": 10.5, "PBEsol": 9.96, "LAK": 11.2}, "the_clean_boundary": {"r²SCAN_energy_J_m2": 2.03, "specific_resistance_fOhm_m2": {"r²SCAN": 0.945, "PBEsol": 0.906, "LAK": 0.999}}, "added_resistance": {"fOhm_m2": {"r²SCAN": 0.106, "PBEsol": 0.09, "LAK": 0.123}, "as_percent_of_the_clean": {"r²SCAN": 11.3, "PBEsol": 9.9, "LAK": 12.4}, "agreement": "Every method has the resistance rise.", "fOhm_m2_on_every_other_k_point": {"r²SCAN": 0.109, "PBEsol": 0.095, "LAK": 0.121}}, "the_boundary": {"about": "In r²SCAN, against the perfect crystal with as many atoms. An atom is disturbed if its dozen or so nearest neighbours lie, as a root mean square, over 0.27 Å from their places on either side. Those counts, the distances and the holes are of the host's atoms alone. A guest's neighbours reach to 1.25 times its shortest bond to another element, allowing for the atoms' sizes.", "guests": [{"height_over_the_boundary's_plane_A": 0.2, "neighbours_A": [["Mo", 2.1], ["Mo", 2.13], ["Mo", 2.19], ["Mo", 2.2], ["Mo", 2.34]], "Voronoi_volume_A3": 11.7, "Bader_charge_e": -1.22}, {"height_over_the_boundary's_plane_A": -0.4, "neighbours_A": [["Mo", 2.03], ["Mo", 2.09], ["Mo", 2.12], ["Mo", 2.16]], "Voronoi_volume_A3": 11.2, "Bader_charge_e": -1.2}, {"height_over_the_boundary's_plane_A": 0.5, "neighbours_A": [["Mo", 2.05], ["Mo", 2.08], ["Mo", 2.17], ["Mo", 2.2], ["Mo", 2.22]], "Voronoi_volume_A3": 10.8, "Bader_charge_e": -1.21}, {"height_over_the_boundary's_plane_A": 0.3, "neighbours_A": [["Mo", 2.03], ["Mo", 2.07], ["Mo", 2.11], ["Mo", 2.12]], "Voronoi_volume_A3": 11.8, "Bader_charge_e": -1.2}], "the_guest_in_the_bulk": {"sort": "an added atom", "neighbours_A": [["Mo", 1.94], ["Mo", 1.94], ["Mo", 2.12], ["Mo", 2.2], ["Mo", 2.28], ["Mo", 2.42]], "Voronoi_volume_A3": 9.8, "Bader_charge_e": -1.28}, "host's_atoms_gained_by_each_repeat": 2, "with_the_guests": {"repeat's_area_A2": 148.9, "excess_volume_A3_per_A2": 0.34, "disturbed_atoms_per_nm2": 34.2, "thickness_of_their_layer_A": 5.9, "change_in_pairs_within_3.8_A_per_nm2": {"Mo–Mo": -13.4}, "shortest_distances_A": {"Mo–Mo": {"here": 2.48, "in_the_bulk": 2.73}}, "roomiest_hole's_distance_to_its_atoms_A": {"here": 2.29, "in_the_bulk": 1.76}}, "clean": {"repeat's_area_A2": 148.9, "excess_volume_A3_per_A2": 0.23, "disturbed_atoms_per_nm2": 31.6, "thickness_of_their_layer_A": 5.2, "change_in_pairs_within_3.8_A_per_nm2": {"Mo–Mo": -7.4}, "shortest_distances_A": {"Mo–Mo": {"here": 2.39, "in_the_bulk": 2.73}}, "roomiest_hole's_distance_to_its_atoms_A": {"here": 2.23, "in_the_bulk": 1.76}}}, "structure": {"repeat_in_the_plane_A": [[9.4523, 0.0, 0.0], [-3.1508, 15.7539, 0.0]], "lower_crystal": {"fills_the_heights_below_A": -0.158, "vectors_A": [[-3.1508, 0.0, 0.0], [0.0, -15.7539, 0.0], [1.5754, -2.2055, 0.3151]], "atoms_A": [["Mo", 4.726, 7.877, 0.0]]}, "atoms_between_A": [["Mo", 4.73, 7.877, -0.003], ["Mo", -1.575, 7.877, 0.0], ["Mo", 1.572, 7.877, 0.003], ["Mo", 6.333, 5.667, 0.317], ["Mo", 3.174, 5.662, 0.319], ["Mo", 0.023, 5.659, 0.332], ["Mo", 7.914, 3.462, 0.634], ["Mo", 1.606, 3.46, 0.636], ["Mo", 4.763, 3.457, 0.636], ["Mo", 6.318, 1.249, 0.943], ["Mo", 0.015, 1.254, 0.949], ["Mo", 3.167, 1.246, 0.954], ["Mo", 4.707, 14.811, 1.265], ["Mo", 1.558, 14.803, 1.269], ["Mo", -1.589, 14.804, 1.275], ["Mo", 3.111, 12.628, 1.57], ["Mo", 6.263, 12.623, 1.57], ["Mo", -0.036, 12.622, 1.59], ["Mo", 4.684, 10.419, 1.87], ["Mo", 1.532, 10.417, 1.872], ["Mo", -1.62, 10.423, 1.88], ["Mo", 3.14, 8.187, 2.185], ["Mo", 6.285, 8.195, 2.186], ["Mo", -0.017, 8.173, 2.186], ["Mo", 4.761, 5.97, 2.518], ["Mo", 7.911, 5.972, 2.542], ["Mo", 1.594, 5.964, 2.544], ["Mo", 6.37, 3.791, 2.822], ["Mo", 3.205, 3.784, 2.827], ["Mo", 0.055, 3.791, 2.861], ["Mo", 7.928, 1.577, 3.128], ["Mo", 4.777, 1.555, 3.132], ["Mo", 1.617, 1.569, 3.136], ["Mo", 6.277, 15.116, 3.489], ["Mo", 3.124, 15.114, 3.511], ["Mo", -0.017, 15.115, 3.527], ["Mo", 4.662, 12.94, 3.79], ["Mo", 1.509, 12.945, 3.826], ["Mo", -1.635, 12.946, 3.838], ["Mo", 3.072, 10.766, 4.038], ["Mo", 6.216, 10.766, 4.049], ["Mo", -0.081, 10.722, 4.055], ["Mo", 4.669, 8.498, 4.308], ["Mo", 1.517, 8.496, 4.31], ["Mo", -1.629, 8.508, 4.319], ["Mo", 3.173, 6.253, 4.728], ["Mo", 6.417, 6.28, 4.747], ["Mo", 0.096, 6.239, 4.912], ["Mo", 4.89, 4.092, 5.022], ["Mo", 1.713, 4.095, 5.1], ["Mo", 8.034, 4.133, 5.126], ["Mo", 6.438, 1.914, 5.229], ["Mo", 3.294, 1.911, 5.233], ["Mo", 0.139, 1.872, 5.272], ["Mo", 4.63, 15.406, 5.659], ["Mo", -1.661, 15.457, 5.721], ["Mo", 1.584, 15.395, 5.877], ["Mo", 6.194, 13.227, 6.051], ["Mo", -0.072, 13.123, 6.066], ["Mo", 3.018, 13.207, 6.099], ["Mo", 4.556, 11.07, 6.24], ["Mo", 1.407, 11.005, 6.256], ["Mo", -1.723, 11.077, 6.312], ["Mo", 2.982, 8.825, 6.337], ["Mo", -0.155, 8.694, 6.368], ["Mo", 6.144, 8.92, 6.412], ["Mo", 4.73, 6.517, 6.723], ["O", -0.129, 14.909, 7.03], ["Mo", 3.577, 4.181, 7.348], ["Mo", 8.168, 1.976, 7.37], ["Mo", 2.061, 1.994, 7.391], ["Mo", 5.177, 2.211, 7.396], ["Mo", 6.755, 4.451, 7.425], ["Mo", 0.434, 4.029, 7.47], ["Mo", 1.998, 6.286, 7.527], ["O", -2.52, 14.501, 7.682], ["O", 7.739, -0.012, 7.748], ["O", 5.016, 0.225, 7.985], ["Mo", -0.479, 6.618, 8.011], ["Mo", 6.569, 7.334, 8.341], ["Mo", 1.256, 8.946, 8.496], ["Mo", 3.934, 8.226, 8.547], ["Mo", 2.854, 11.132, 8.569], ["Mo", -1.354, 9.618, 8.595], ["Mo", 5.522, 10.363, 8.63], ["Mo", 0.186, 11.838, 8.672], ["Mo", -2.441, 12.561, 8.685], ["Mo", 4.285, 13.228, 8.701], ["Mo", 1.762, 13.984, 8.839], ["Mo", -0.914, 14.826, 9.04], ["Mo", 5.987, 15.58, 9.211], ["Mo", 6.498, 0.506, 9.372], ["Mo", 3.733, 1.196, 9.513], ["Mo", 1.025, 2.018, 9.671], ["Mo", 7.906, 2.829, 9.739], ["Mo", 5.282, 3.46, 9.799], ["Mo", 2.662, 4.191, 9.832], ["Mo", 0.089, 4.968, 9.993], ["Mo", 6.924, 5.63, 10.165], ["Mo", 4.306, 6.312, 10.173], ["Mo", 1.704, 7.109, 10.34], ["Mo", -0.874, 7.88, 10.515], ["Mo", 5.971, 8.626, 10.656], ["Mo", 3.329, 9.377, 10.735], ["Mo", 0.716, 10.124, 10.798], ["Mo", -1.915, 10.854, 10.872], ["Mo", 4.902, 11.603, 10.91], ["Mo", 2.268, 12.329, 10.98], ["Mo", -0.365, 13.066, 11.044], ["Mo", 6.452, 13.786, 11.182], ["Mo", 3.83, 14.512, 11.272], ["Mo", 1.199, 15.222, 11.42], ["Mo", 1.707, 0.192, 11.567], ["Mo", 8.504, 0.946, 11.715], ["Mo", 5.877, 1.674, 11.782], ["Mo", 3.237, 2.4, 11.902], ["Mo", 0.625, 3.148, 12.025], ["Mo", 7.453, 3.88, 12.131], ["Mo", 4.816, 4.599, 12.197], ["Mo", 2.21, 5.343, 12.305], ["Mo", -0.403, 6.087, 12.44], ["Mo", 6.419, 6.814, 12.55], ["Mo", 3.813, 7.548, 12.639], ["Mo", 1.209, 8.3, 12.759], ["Mo", -1.409, 9.054, 12.876], ["Mo", 5.421, 9.793, 12.971], ["Mo", 2.8, 10.529, 13.057], ["Mo", 0.174, 11.266, 13.15], ["Mo", 6.999, 12.006, 13.236], ["Mo", 4.363, 12.731, 13.322], ["Mo", 1.731, 13.463, 13.42], ["Mo", -0.9, 14.197, 13.536], ["Mo", 5.913, 14.921, 13.651], ["Mo", 3.278, 15.65, 13.772], ["Mo", 3.804, 0.633, 13.88], ["Mo", 1.171, 1.368, 14.003], ["Mo", 7.988, 2.094, 14.105], ["Mo", 5.36, 2.831, 14.204], ["Mo", 2.743, 3.566, 14.313], ["Mo", 0.117, 4.303, 14.429], ["Mo", 6.94, 5.037, 14.529], ["Mo", 4.319, 5.775, 14.627], ["Mo", 1.707, 6.517, 14.733], ["Mo", -0.915, 7.256, 14.838], ["Mo", 5.914, 7.995, 14.944], ["Mo", 3.301, 8.734, 15.046], ["Mo", 0.682, 9.478, 15.15], ["Mo", -1.94, 10.217, 15.257], ["Mo", 4.889, 10.954, 15.353], ["Mo", 2.268, 11.686, 15.451], ["Mo", -0.364, 12.421, 15.56], ["Mo", 6.455, 13.151, 15.664], ["Mo", 3.83, 13.883, 15.767], ["Mo", 1.196, 14.611, 15.875], ["Mo", -1.436, 15.344, 15.988]], "upper_crystal": {"fills_the_heights_above_A": 16.041, "vectors_A": [[-9.4523, 0.0, 0.0], [3.1508, -15.7539, 0.0], [-2.6256, 0.7352, 0.105]], "atoms_A": [["Mo", 1.715, -0.41, 15.988]]}}, "notes_on_the_results": {"doubts": ["The host has changed its form, which the added resistance includes. With the guests taken out again, r²SCAN relaxes it to 0.39 eV a repeat above the clean form, where it has 0.938 fΩ m² against the clean form's 0.945."]}, "run_times": ["search for the boundary's low forms, on the learned potentials PET-MAD-XS and PET-MAD, 3 runs: 4,722 to 4,881 s each on 32 vCPUs (AMD EPYC, Intel Xeon).", "anneals by molecular dynamics, and relaxations with a learned potential, and not DFT (302 atoms): 540 s on one shared H100.", "r²SCAN relaxation of a form of the boundary, in our DFT code, 11 runs (300 to 308 atoms): 23 to 37 s each on one H200.", "r²SCAN single points of the grains' perfect crystals, in our DFT code, 2 runs (1 atoms): 7 to 11 s each on one H200.", "r²SCAN relaxation of the clean boundary, in our DFT code (294 atoms): 13 s on one H200.", "relaxations of the guest in the perfect crystal's holes, on the learned potential PET-MAD (145 atoms): 72 s on 32 vCPUs (AMD EPYC).", "r²SCAN relaxation of the guest in the perfect crystal, in our DFT code, 3 runs (144 to 145 atoms): 22 to 33 s each on one H200.", "r²SCAN single point of the perfect supercell, in our DFT code, 2 runs (144 atoms): 8 to 79 s each on one H200.", "r²SCAN single point of the guest in the perfect crystal, in our DFT code (145 atoms): 90 s on one H200.", "PBEsol relaxation of the bulk, in our DFT code (1 atoms): 7 s on 16 vCPUs (AMD EPYC).", "PBEsol single point of the guest in the perfect crystal, in our DFT code (145 atoms): 57 s on one H200.", "PBEsol single point of the perfect supercell, in our DFT code (144 atoms): 38 s on one H200.", "RPBE relaxation of the bulk, in our DFT code (1 atoms): 9 s on 16 vCPUs (AMD EPYC).", "RPBE single point of the guest in the perfect crystal, in our DFT code (145 atoms): 58 s on one H200.", "RPBE single point of the perfect supercell, in our DFT code (144 atoms): 38 s on one H200.", "r²SCAN single point of the bicrystal with its guests, in our DFT code (306 atoms): 171 s on one H200.", "PBEsol single point of the bicrystal with its guests, in our DFT code (306 atoms): 93 s on one H200.", "PBEsol single points of the grains' perfect crystals, in our DFT code (1 atoms): 12 s on one H200.", "RPBE single point of the bicrystal with its guests, in our DFT code (306 atoms): 100 s on one H200.", "RPBE single points of the grains' perfect crystals, in our DFT code (1 atoms): 12 s on one H200.", "r²SCAN single point of the bicrystal, in our DFT code (294 atoms): 154 s on one H200.", "PBEsol single point of the bicrystal, in our DFT code (294 atoms): 83 s on one H200.", "RPBE single point of the bicrystal, in our DFT code (294 atoms): 97 s on one H100.", "r²SCAN transmission in our DFT code, 3 runs (436 to 442 atoms): 516 to 521 s each on one H200.", "PBEsol transmission in our DFT code, 2 runs (436 to 442 atoms): 451 to 480 s each on one H200.", "LAK transmission in our DFT code, 2 runs (436 to 442 atoms): 591 to 619 s each on one H200.", "r²SCAN relaxation of the boundary with its guests taken out again, in our DFT code (298 atoms): 32 s on one H200."]}